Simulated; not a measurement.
{"formula": "IrTe2", "space_group": "P-1", "property": "orbital make-up of the electronic states", "method": {"name": "r²SCAN+rVV10, with Löwdin's projections of the states", "program": "our DFT code", "known_error": "In our tests on 61 crystals, our DFT code and VASP agreed within 0.05 eV on a centre and 1 point on a share nine times in ten, but another choice of orbitals often changes a share by 10 to 60% of itself, and typically moves a centre by 0.1 eV, or by 0.3 for an early metal's d and 0.7 for a metal's p."}, "notes": ["Our DFT code projects the states on free atoms' orbitals, made orthogonal by Löwdin's method, and our own script averages over energy, so counts and shares are approximate.", "A shell's centre is the mean energy of the middle 80% of its filled states, over all its element's atoms, and its marks are the means around their 10% and 90% points. Its count includes its share of the bonds, so a formally empty shell has one too.", "Energies are from the Fermi level, and states are counted down to −12 eV, or −17 for Te 5s and Te 5p. A shell may have gaps between its marks, so its centre is a mean and needn't be a level. Weight in a distant band can pull a mark far out, and the centre too.", "Densities of states are of both spins, and are converged to about 5%, except beside narrow peaks and in dips. Those at the Fermi level are averaged over about 0.1 eV, so beside a steep edge they take in its tail.", "The rest of the states lies in shells that aren't named, such as most elements' outer s, or in no orbital, as between the atoms. Most metals' empty p shells aren't projected on, so their neighbours' counts and shares take in part of that weight.", "These states are calculated without spin–orbit coupling, which would split Ir 5d and Te 5p.", "The remaining notes are on the crystal's structure and ground state.", "A real form can lie above another if it is made at high pressure or temperature. DFT can also misrank two forms, as r²SCAN puts rutile above anatase, and hcp Co above bcc."], "structure": {"cell": {"a": 3.971, "b": 6.71, "c": 14.524, "alpha": 97.97, "beta": 92.49, "gamma": 106.97}, "sites": [["Ir", "1a", 0, 0, 0], ["Ir", "2i", 0.1409, 0.4299, 0.5885], ["Ir", "2i", 0.4262, 0.7881, 0.2036], ["Te", "2i", 0.0528, 0.0542, 0.1841], ["Te", "2i", 0.2009, 0.4761, 0.7766], ["Te", "2i", 0.218, 0.3027, 0.4117], ["Te", "2i", 0.3693, 0.7314, 0.0179], ["Te", "2i", 0.4815, 0.8397, 0.3872]], "relaxed_in": "r²SCAN+rVV10", "starting_structure": "a calculated one from the Materials Project"}, "values": {"filled_shells": {"Ir 5d": {"electrons_per_atom": 8.1, "centre_eV": -2.88, "lower_mark_eV": -5.3, "upper_mark_eV": -1.0}, "Te 5s": {"electrons_per_atom": 1.9, "centre_eV": -11.67, "lower_mark_eV": -13.0, "upper_mark_eV": -7.0}, "Te 5p": {"electrons_per_atom": 4.0, "centre_eV": -3.56, "lower_mark_eV": -6.1, "upper_mark_eV": -0.7}}, "states_at_the_fermi_level_per_eV_per_atom": 0.29, "mean_states_per_eV_per_atom_in_ranges_from_the_fermi_level": {"−1.5 to 0 eV": 0.76, "−0.3 to 0 eV": 0.44, "0 to 0.3 eV": 0.25, "0 to 1.5 eV": 0.28}, "shares_at_the_fermi_level_percent": {"Te 5p": 67, "Ir 5d": 26, "Te 5s": 2, "the rest": 5}, "states_at_the_fermi_level_per_eV_per_atom_of_its_element": {"Ir 5d": 0.23, "Te 5s": 0.01, "Te 5p": 0.29}}, "ground_state": {"method": "r²SCAN+rVV10", "program": "our DFT code", "energy_above_hull_meV_per_atom": 32, "magnetic_order": "none"}, "notes_on_the_results": {"notes": ["Within 1.5 eV of the Fermi level the density of states, per eV and atom and averaged over about 0.1 eV, is highest (0.94) at the lower end of that range. Within 1.5 eV of the Fermi level it is lowest (0.20) at +1.05 eV.", "The remaining notes are on the crystal's structure and ground state.", "The crystal lies 32 meV per atom above another structure of this formula, one from the Materials Project in space group C2/m."]}, "run_times": {"this_property": ["Our DFT code, r²SCAN+rVV10 single point with density of states (15 atoms, 162 k-points, 935-point k-mesh for the density of states): 2.2 min on 16 vCPUs (AMD EPYC)."]}}